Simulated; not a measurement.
{"formula": "KNaPdF6", "space_group": "P312", "property": "spin–orbit splittings at the band edges", "method": {"name": "r²SCAN with spin–orbit coupling", "program": "dft", "known_error": "In our tests on 11 semiconductors with no atom heavier than tellurium, r²SCAN's split-off energies were typically 5% under the measured ones (in Carrier and Wei, arXiv:cond-mat/0403409), while its gaps are usually too narrow, and its spin splittings have had only one test against measurement (Sakano et al., arXiv:1205.3005)."}, "notes": ["The bands, and so the gap, were made self-consistent with spin–orbit coupling, with no atom moved.", "Coordinates of k are in the reciprocal axes of the conventional cell.", "The remaining notes are on the crystal's structure and ground state.", "In our tests on compounds of Rh, Ir, Pd, Pt or Au with oxygen or a halogen, the gap in r²SCAN was typically 30 to 50% narrower than HSE06's, which may itself be too wide."], "structure": {"cell": {"a": 5.629, "c": 5.488}, "sites": [["K", "1a", 0, 0, 0], ["Na", "1d", "1/3", "2/3", 0.5], ["Pd", "1f", "2/3", "1/3", 0.5], ["F", "6l", 0.3895, 0.0487, 0.6978]], "relaxed_in": "r²SCAN", "starting_structure": "a calculated one from the Alexandria database"}, "values": {"r²SCAN_gap_without_the_coupling_eV": 2.86, "r²SCAN_gap_with_the_coupling_eV": 2.81, "valence_top_at": "near k = (0.46, 0.08, 0.5)", "conduction_bottom_at": "near k = (0.67, −0.33, 0.25)", "valence_split_off_energy_eV": 0.21, "valence_spin_splitting_meV": 2, "valence_spin_splitting_coefficient_α_eV_Å": "under 0.05", "conduction_spin_splitting_meV": 6}, "ground_state": {"method": "r²SCAN", "program": "dft", "energy_above_hull_meV_per_atom": 20, "magnetic_order": "none"}, "notes_on_the_results": {"notes": ["Without the coupling, the valence edge at L has three levels within 231 meV. With it, the second pair of levels there lies 198 meV lower than the first, and the third 334 meV lower. That fits one threefold level which the crystal field has split, with a split-off energy of 208 meV, though the levels' orbitals weren't examined. The coupling has the reverse of its sign in p orbitals, so papers often give this energy a minus sign.", "Without the coupling, the conduction edge isn't a threefold level that lies clear of the other bands, so it gets no split-off energy.", "Spins at the valence edge: the band's two branches lie 1.7 meV apart. The edge lies 0.093 Å⁻¹ from L, where time reversal makes them meet, and under 1 meV higher than the band there. Near L they have no splitting that is linear in k, or one with a coefficient under 0.05 eV Å. The fit gives about 0.020, which is too small to be resolved here.", "Spins at the conduction edge: the band's two branches lie 6.4 meV apart. The edge is a valley away from the k-points at which time reversal makes them meet, so it has no linear coefficient."]}, "run_times": {"this_property": ["r²SCAN+SOC single point with band energies (9 atoms, 80 k-points, with a search for the band edges over many further k-points): 8 s on 16 vCPUs (AMD EPYC)."]}}